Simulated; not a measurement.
{"formula": "Ca2Au4InGe3", "space_group": "P-4m2", "property": "optical response and colour of a metal", "method": {"name": "r²SCAN", "program": "dft", "known_error": "In our tests on 21 metals, its reflectance near 633 nm missed the measured one by 4 percentage points in the median, but by 19 to 28 in copper, TiN and AuAl₂, and in an earlier test by 38 in VN."}, "notes": ["The spectrum is that of independent particles, without local fields or spin–orbit coupling. The free electrons' damping isn't calculated, but taken as 0.1 eV. The transitions between bands are smeared by 0.1 eV, and their lifetimes, which would smooth peaks and dips, are left out.", "A reflectance is a flat surface's at normal incidence, and the colour is that of its mirror reflection in daylight. They and ε are means over polarisations. The film is free-standing and has that mean ε, and the sunlight is AM1.5G. The sphere is far smaller than the wavelength, and a value for a range is a mean over photon energy. The dip is the lowest clear local minimum from 390 to 750 nm, and its place is only rough.", "r²SCAN puts the filled d bands of Au too high, so any transitions from them begin too low, in a true metal by some tenths of an eV.", "The lowest plasmon is taken as the first energy at which ε₁ rises through zero with an ε₂ under 2, or under 5 if that zero is sharp. The strongest peak of energy loss can lie far higher. Over 8 eV ε₁ often grazes zero, so the plasmon can be many eV wide, and another zero could have counted. Its energy hasn't been tested against measurement."], "structure": {"cell": {"a": 4.354, "c": 11.196}, "sites": [["Ca", "2g", 0, 0.5, 0.2318], ["Au", "1a", 0, 0, 0], ["Au", "1b", 0.5, 0.5, 0], ["Au", "2g", 0, 0.5, 0.6489], ["In", "1c", 0.5, 0.5, 0.5], ["Ge", "1d", 0, 0, 0.5], ["Ge", "2g", 0, 0.5, 0.8698]], "relaxed_in": "r²SCAN", "starting_structure": "a calculated one from the Alexandria database"}, "values": {"unscreened_plasma_energy_of_free_electrons_eV": 5.29, "least_unscreened_plasma_energy_over_polarisations_eV": 5.14, "polarisation_of_plasmon_and_onset": "none, as they are those of the mean ε", "lowest_plasmon_eV": 12.47, "interband_onset_eV": null, "reflectance_percent": {"450 nm": 48, "550 nm": 44, "633 nm": 53, "650 nm": 56}, "permittivity_at_633_nm": {"ε1": -4.0, "ε2": 11}, "dip_in_reflectance": {"wavelength_nm": 530, "reflectance_percent": 43}, "interband_ε2": {"0.5 eV": 66, "0.75 eV": 37, "1 eV": 21, "1.25 eV": 16, "1.5 eV": 15, "2 eV": 11, "3 eV": 12, "5 eV": 6.5}, "plasmonic_quality_−ε1/ε2_at_633_nm": 0.36, "colour_CIELAB": {"L*": 73, "a*": 7, "b*": -2, "C*": 7}, "sunlight_absorbed_by_an_opaque_piece_percent": 38, "daylight_through_a_10_nm_film_percent": 37, "width_of_hyperbolic_range_eV": 0.0, "absorption_of_a_small_sphere_in_water_um2_per_um3": {"400 to 700 nm": 21, "700 to 1350 nm": 6.3}, "mean_interband_ε2_from_800_to_2500_nm": 27}, "ground_state": {"method": "r²SCAN", "program": "dft", "energy_above_hull_meV_per_atom": 53, "magnetic_order": "none"}, "notes_on_the_results": {"notes": ["The free electrons' plasma energy is 5.29 eV (5.4 across c and 5.1 along c). The mean ε₁ first rises through zero at 2.27 eV, but with an ε₂ of 11 that is too damped to count as a plasmon. The lowest zero that is sharp, or has little loss, is the plasmon at 12.47 eV.", "Up to 8 eV, the mean ε₂ of the transitions between bands has a local peak of 13 at 2.6 eV. It is already over 1 at 0.3 eV, the lowest energy that is looked at, so no onset is given. A clear window, in which it stays under 1 just above the plasmon, is looked for only where the plasmon lies under 5 eV.", "At 633 nm, depending on the polarisation, it reflects 54% across c and 51% along c, a contrast of 3 points.", "The absorption of a small sphere of it in water has no strong, clear peak between 0.5 and 5 eV, but rises to 71 μm² per μm³ by 5 eV. The sphere's plasmon needs ε₁ near −3.5 and a small ε₂.", "From 2.17 eV to 2.33 eV, ε₁ is negative for one polarisation and positive for another. But to count as hyperbolic it has to be larger in size than ε₂ in both, and no such range is 0.05 eV wide. Within that stretch it comes nearest at 2.23 eV, where ε is −1.4 + 11i across c and 1.1 + 9.2i along c."]}, "run_times": {"this_property": ["r²SCAN single point with independent-particle optics (10 atoms, 294 k-points, 147-point k-mesh for the optics, 149 bands, k·p interpolation between the k-points): 88 s on 4 vCPUs (AMD EPYC)."]}}